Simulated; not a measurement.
{"material": "amorphous Zn₇₈In₂₂ oxide", "nominal_atomic_percent": {"In": 10.43, "O": 52.61, "Zn": 36.97}, "how_its_cells_were_made": "The learned potential PET-MAD-S 1.6 cooled 6 melts of about 97 atoms (starting temperature 2900 to 3300 K) at 66 to 190 K/ps, with its pressure corrected to DFT's, to 45% of their starting temperature, and then to 300 K in a few ps. VASP, in r²SCAN+rVV10 without spin, then relaxed each glass's atoms and volume at 0 K. Springs kept the hot anions from pairing. So fast a quench leaves more disorder than a real glass has, and the composition may really crystallise or unmix.", "cell": "Number 2 of 6. One cell's values scatter about the glass's.", "atoms_in_the_cell": {"In": 10, "O": 51, "Zn": 36}, "structure": {"method": "A learned potential's quench, last relaxed in r²SCAN+rVV10 by our DFT code.", "cubic_cell_side_angstrom": 10.637, "positions_angstrom": {"In": [[10.46, 0.29, 7.82], [0.41, 0.49, 4.96], [2.16, 1.89, 10.59], [8.5, 8.5, 8.35], [2.71, 0.35, 2.73], [2.21, 5.49, 6.15], [9.29, 4.21, 0.93], [3.54, 6.68, 2.26], [8.27, 10.11, 2.23], [5.0, 2.6, 9.14]], "O": [[0.72, 3.5, 0.44], [7.02, 9.24, 4.07], [3.59, 3.72, 10.24], [8.89, 3.37, 9.68], [10.56, 9.11, 9.09], [7.2, 8.49, 1.26], [7.69, 5.64, 0.9], [3.76, 1.7, 1.48], [9.85, 8.85, 1.48], [2.61, 4.81, 2.2], [4.42, 3.07, 7.2], [6.23, 8.66, 8.77], [4.34, 9.1, 6.52], [5.38, 6.86, 3.14], [1.61, 9.63, 3.99], [3.49, 4.22, 4.91], [6.0, 5.17, 5.86], [3.01, 6.97, 4.63], [5.83, 4.06, 2.02], [8.9, 3.34, 2.73], [4.53, 6.53, 0.2], [7.77, 7.79, 6.48], [0.51, 1.43, 9.32], [0.61, 4.66, 4.83], [1.71, 10.63, 0.89], [6.56, 2.3, 4.63], [3.39, 1.21, 8.94], [8.92, 6.69, 9.33], [9.32, 0.89, 0.94], [6.19, 4.44, 9.1], [1.83, 0.67, 6.63], [1.26, 3.86, 7.52], [3.02, 8.84, 9.01], [8.46, 0.0, 8.66], [10.29, 7.59, 4.14], [8.14, 6.03, 4.11], [6.63, 0.28, 6.38], [4.33, 10.12, 3.77], [10.08, 9.67, 6.22], [3.69, 6.13, 7.75], [4.61, 9.42, 1.04], [6.63, 0.83, 2.31], [6.31, 1.2, 9.89], [10.24, 5.91, 1.73], [9.8, 1.81, 6.28], [2.04, 7.75, 1.46], [9.23, 0.56, 3.83], [1.0, 6.96, 7.09], [9.12, 4.93, 7.15], [1.29, 1.87, 3.43], [1.31, 6.05, 9.66]], "Zn": [[7.07, 2.69, 2.76], [6.91, 5.64, 2.73], [3.21, 5.54, 9.6], [5.16, 3.28, 5.4], [10.02, 5.63, 3.67], [7.82, 5.81, 6.01], [4.5, 7.88, 8.06], [4.03, 3.61, 1.61], [10.1, 1.84, 2.52], [0.18, 3.33, 9.12], [3.19, 10.32, 7.7], [1.96, 3.71, 3.73], [5.68, 8.79, 2.68], [2.55, 2.36, 7.34], [4.71, 6.04, 4.8], [10.3, 3.64, 6.21], [5.93, 5.18, 0.27], [2.85, 9.12, 0.28], [8.12, 1.22, 5.49], [0.65, 8.34, 2.66], [5.77, 8.21, 10.61], [8.03, 4.93, 8.83], [8.44, 8.02, 4.51], [8.85, 7.27, 0.81], [10.47, 5.9, 8.29], [1.25, 5.44, 0.87], [5.17, 4.95, 7.55], [5.89, 0.49, 4.26], [0.38, 8.11, 5.77], [3.26, 8.89, 4.92], [6.52, 0.02, 8.29], [1.37, 7.87, 8.89], [5.35, 0.59, 0.9], [10.56, 10.16, 0.15], [6.29, 9.03, 6.01], [8.34, 1.48, 10.02]]}}, "density": {"method": "The volume that VASP's r²SCAN+rVV10 gave after the learned potential's quench.", "known_error": "It was 4% from the measured density (root mean square) in 45 oxide glasses and dense films.", "g_per_cm3": 5.96}, "thermal_conductivity": {"method": "Calculated by the harmonic theory of Allen and Feldman, in r²SCAN+rVV10 without spin, by our plane-wave PAW DFT code. That relaxed the cell's atoms again at its volume, to 0.003 eV/Å, and found its force constants by perturbation theory, at 500 eV and Γ. They were interpolated to 4×4×4 wavevectors, with the long-ranged forces of the Born charges. A mode's diffusivity sums its couplings to the others by the heat flux, and we gave that sum's delta function a Gaussian's standard deviation of 0.95 meV, which is four spacings of the lower half of the modes. The modes have Bose–Einstein statistics, and the structure is frozen at every temperature. Anharmonicity, the long free paths of sound waves, any electrons' heat and a film's interfaces are left out.", "known_error": "It usually reads low, and it failed its check on films. For about 55 bulk oxide glasses at room temperature, it gave a median 0.8 of the measured value, and 0.65 to 1.1 for eight in ten. About a quarter of those were measured as diffusivities, which we multiplied by our own heat capacities. For 19 oxide and nitride films the median was 0.8 too, but that range was 0.5 to 1.6, and it predicted the changes between one laboratory's films no better than assuming none. In–Zn and In–Ga–Zn oxides read 0.45 to 0.75, and no oxide of Hf or Zr could be checked. Other temperatures are nearly unchecked, and the cold values can be much lower still, as Si₃N₄'s was at 100 K.", "at_300_k_w_per_m_k": 0.787, "along_x_y_and_z_at_300_k_w_per_m_k": [0.828, 0.77, 0.763], "by_temperature_w_per_m_k": {"100 K": 0.474, "150 K": 0.605, "200 K": 0.691, "250 K": 0.748, "300 K": 0.787, "400 K": 0.833, "500 K": 0.857, "600 K": 0.871}}, "dielectric_response": {"method": "Perturbation theory in r²SCAN+rVV10 by our DFT code, on a shifted 2×2×2 mesh, with the ions' part from the harmonic modes at Γ. One soft mode can dominate that part in a cell.", "known_error": "These weren't themselves checked against measurements. In 356 oxide cells both constants were a median 2% above those of a method in VASP, whose static constant erred by about 25% against measured oxides. That one was 1.6 to 1.8 times too high for five of nine films with much La or Zr, and only 0.4 to 0.6 of the four highest measured constants, those of Nb₂O₅, SrTa₂O₆, LaLuO₃ and a bismuth borate.", "electronic_dielectric_constant": 4.5, "static_dielectric_constant": 12.7, "mean_born_charges_e": {"In": 3.15, "O": -2.11, "Zn": 2.11}}, "notes_on_the_results": {"remarks": ["1 of the 6 melts showed Bragg peaks at first, and ended amorphous only when cooled again, faster."]}, "run_times": ["r²SCAN+rVV10 relaxation, perturbation theory with a field and Allen–Feldman sums in our DFT code (97 atoms): 586 s on 16 vCPUs (AMD EPYC)."]}